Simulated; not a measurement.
{"material": "Cd₀.₆₂₅Mg₀.₃₇₅S/Ge on Ge(110)", "family": "junctions between semiconductors of different families", "design": {"substrate": "Ge", "face": "110", "first": "Cd0.625Mg0.375S", "second": "Ge"}, "junction": "Cd₀.₆₂₅Mg₀.₃₇₅S/Ge on Ge(110)", "substrate": "Ge", "face": "110", "method": "VASP. Each layer is strained to the substrate's lattice and relaxed in r²SCAN+rVV10. Its band edges are HSE06's, plus the shift that spin–orbit coupling gives the valence edge in r²SCAN. A superlattice of the two, relaxed in r²SCAN, lines them up. An alloy's conduction edge is the centre of its lowest unfolded valley. Its valence edge comes from the centre of its cell's three top levels, split again by the standard three-band formula, with its parents' calculated splitting under this strain and the cell's own strength of spin–orbit coupling.", "check_against_measurements": {"summary": "Against 14 measured junctions between families, the barrier for holes missed by 0.38 eV on average and by up to 0.75. Ten have germanium or its tin alloy as one side, six of them from one laboratory, and all ten steps came out too large in size. Only two join a III–V to a II–VI, and both came out about 0.2 eV too small. The other two, with silicon and copper chloride, came out 0.6 eV too small, and silicon-rich layers were left out of these rules after that was seen. Ten were measured on (001), where the offset depends on the interface's make-up, and all were calculated on (110). Barriers for electrons missed by 0.34 on average, their changes were no better than predicting none, and the gaps weren't scored.", "properties": {"barrier for holes": {"bar": "missed, with values 0.38 eV off on average against a bar of 0.34, though its error in a change is 0.17 where predicting no change has 0.49", "least_change_taken_as_resolved": "0.65 eV"}}, "failed": {"barrier for electrons": "an error in a change of 0.34 eV, against a bar of 0.17 and 0.33 for predicting no change"}}, "limits": "The atoms are at rest and the interfaces abrupt. Each layer is taken as coherent and uniform, whether or not it could be grown so. This method's gaps are mostly too small, by up to about 0.3 eV in cubic III–V compounds, 0.5 in cubic II–VI ones and 0.9 in ZnO, so it can close a narrow gap that is really open. Real interfaces between families mix and dope each other, which is left out. Against the centre of the top levels in cells of 256 atoms, in r²SCAN without spin–orbit coupling, an alloy's valence edge was mostly within 0.04 eV, but up to 0.12 too low in alloys of very unlike anions, whose highest, partly localised level lay up to 0.18 above it. The small cell also mixes the valleys, so the conduction edge can lie 0.3 eV above the cell's lowest level, and is then uncertain by about 0.1.", "definition": "A barrier is the step in energy that a carrier meets in passing from the first layer into the second, as the mean of the superlattice's two interfaces. For electrons it is the second layer's conduction edge less the first's, and for holes the first layer's valence edge less the second's.", "barriers_eV": {"HSE06": {"electrons": 0.165, "holes": -2.172}, "HSE06 with spin–orbit coupling": {"electrons": 0.165, "holes": -2.261}}, "alignment_as_calculated": "of type II, with electrons in the first layer and holes in the second, whose edges lie 0.55 eV apart (within the method's error of touching), though its smaller barrier is near enough to zero for the method's error to change the type", "first_layer": {"material": "Cd0.625Mg0.375S", "cell": "one special quasirandom structure of 32 atoms", "unstrained_a_by_Vegards_law_A": 5.782, "mean_strain_in_plane_percent": -2.28, "strain_along_growth_axis_percent": 2.39, "mean_tensile_stress_in_plane_GPa": -1.9, "mean_bond_lengths_A": {"Cd–S": 2.522, "Mg–S": 2.431}, "band_gap_eV": {"HSE06": 2.819, "HSE06 with spin–orbit coupling": 2.813}, "HSE06_valleys_above_conduction_edge_eV": {"Γ": [0.0], "X": [1.63, 1.63, 1.43], "Δ": [1.76, 1.76, 1.61], "L": [1.93, 1.93, 1.62, 1.62]}, "splitting_of_top_two_valence_bands_from_its_parents_under_this_strain_eV": 0.067, "small_cells_own_highest_level_above_the_valence_edge_eV": 0.033, "structure_before_relaxing": {"cell_A": [[7.99, 0.0, 0.0], [0.0, 11.3, 0.0], [0.0, 0.0, 8.291]], "symbols": ["Cd", "S", "Cd", "S", "Cd", "S", "Cd", "S", "Cd", "S", "Cd", "S", "Mg", "S", "Mg", "S", "Cd", "S", "Cd", "S", "Mg", "S", "Cd", "S", "Mg", "S", "Cd", "S", "Mg", "S", "Mg", "S"], "positions_A": [[0.0, 0.0, 1.036], [0.0, 1.412, 3.109], [1.998, 2.825, 3.109], [1.998, 4.238, 1.036], [0.0, 0.0, 5.182], [0.0, 1.412, 7.255], [1.998, 2.825, 7.255], [1.998, 4.238, 5.182], [0.0, 5.65, 1.036], [0.0, 7.062, 3.109], [1.998, 8.475, 3.109], [1.998, 9.888, 1.036], [0.0, 5.65, 5.182], [0.0, 7.062, 7.255], [1.998, 8.475, 7.255], [1.998, 9.888, 5.182], [3.995, 0.0, 1.036], [3.995, 1.412, 3.109], [5.993, 2.825, 3.109], [5.993, 4.238, 1.036], [3.995, 0.0, 5.182], [3.995, 1.412, 7.255], [5.993, 2.825, 7.255], [5.993, 4.238, 5.182], [3.995, 5.65, 1.036], [3.995, 7.062, 3.109], [5.993, 8.475, 3.109], [5.993, 9.888, 1.036], [3.995, 5.65, 5.182], [3.995, 7.062, 7.255], [5.993, 8.475, 7.255], [5.993, 9.888, 5.182]]}, "structure_after_relaxing": {"cell_A": [[7.99, 0.0, 0.0], [0.0, 11.3, 0.0], [0.0, 0.0, 8.373]], "symbols": ["Cd", "S", "Cd", "S", "Cd", "S", "Cd", "S", "Cd", "S", "Cd", "S", "Mg", "S", "Mg", "S", "Cd", "S", "Cd", "S", "Mg", "S", "Cd", "S", "Mg", "S", "Cd", "S", "Mg", "S", "Mg", "S"], "positions_A": [[0.0, 0.0, 1.049], [0.0, 1.393, 3.149], [2.028, 2.895, 3.161], [2.066, 4.275, 1.047], [0.0, -0.002, 5.252], [0.0, 1.415, 7.337], [2.026, 2.898, 7.313], [2.01, 4.334, 5.24], [0.0, 5.723, 1.018], [0.0, 6.99, 3.202], [2.018, 8.491, 3.161], [1.996, 9.764, 0.984], [-0.0, 5.679, 5.241], [-0.0, 7.076, 7.245], [2.001, 8.447, 7.304], [2.056, 9.834, 5.299], [3.995, 0.006, 1.029], [3.995, 1.307, 3.198], [5.962, 2.895, 3.161], [5.924, 4.275, 1.047], [3.995, -0.025, 5.238], [3.995, 1.333, 7.254], [5.965, 2.898, 7.313], [5.98, 4.334, 5.24], [3.995, 5.732, 1.017], [3.995, 6.927, 3.139], [5.972, 8.491, 3.161], [5.994, 9.764, 0.984], [3.995, 5.728, 5.256], [3.995, 7.042, 7.322], [5.989, 8.447, 7.304], [5.935, 9.834, 5.299]]}}, "second_layer": {"material": "Ge", "cell": "four atoms", "unstrained_a_by_Vegards_law_A": 5.65, "mean_strain_in_plane_percent": 0.0, "strain_along_growth_axis_percent": -0.0, "mean_tensile_stress_in_plane_GPa": -0.1, "mean_bond_lengths_A": {"Ge–Ge": 2.447}, "band_gap_eV": {"HSE06": 0.812, "HSE06 with spin–orbit coupling": 0.716}, "HSE06_valleys_above_conduction_edge_eV": {"L": [-0.0, -0.0, 0.0, 0.0], "Γ": [0.09], "Δ": [0.24, 0.24, 0.24], "X": [0.44, 0.44, 0.44]}, "r2SCAN_splitting_of_top_two_valence_bands_eV": 0.0, "structure_before_relaxing": {"cell_A": [[3.995, 0.0, 0.0], [0.0, 5.65, 0.0], [0.0, 0.0, 3.995]], "symbols": ["Ge", "Ge", "Ge", "Ge"], "positions_A": [[0.0, 0.0, 0.999], [0.0, 1.412, 2.996], [1.998, 2.825, 2.996], [1.998, 4.238, 0.999]]}, "structure_after_relaxing": {"cell_A": [[3.995, 0.0, 0.0], [0.0, 5.65, 0.0], [0.0, 0.0, 3.995]], "symbols": ["Ge", "Ge", "Ge", "Ge"], "positions_A": [[0.0, 0.0, 0.999], [0.0, 1.412, 2.996], [1.998, 2.825, 2.996], [1.998, 4.238, 0.999]]}}, "superlattice_before_relaxing": {"cell_A": [[7.99, 0.0, 0.0], [0.0, 11.3, 0.0], [0.0, 0.0, 32.726]], "symbols": ["Cd", "S", "Cd", "S", "Cd", "S", "Cd", "S", "Cd", "S", "Cd", "S", "Mg", "S", "Mg", "S", "Cd", "S", "Cd", "S", "Mg", "S", "Cd", "S", "Mg", "S", "Cd", "S", "Mg", "S", "Mg", "S", "Cd", "S", "Cd", "S", "Cd", "S", "Cd", "S", "Cd", "S", "Cd", "S", "Mg", "S", "Mg", "S", "Cd", "S", "Cd", "S", "Mg", "S", "Cd", "S", "Mg", "S", "Cd", "S", "Mg", "S", "Mg", "S", "Ge", "Ge", "Ge", "Ge", "Ge", "Ge", "Ge", "Ge", "Ge", "Ge", "Ge", "Ge", "Ge", "Ge", "Ge", "Ge", "Ge", "Ge", "Ge", "Ge", "Ge", "Ge", "Ge", "Ge", "Ge", "Ge", "Ge", "Ge", "Ge", "Ge", "Ge", "Ge", "Ge", "Ge", "Ge", "Ge", "Ge", "Ge", "Ge", "Ge", "Ge", "Ge", "Ge", "Ge", "Ge", "Ge", "Ge", "Ge", "Ge", "Ge", "Ge", "Ge", "Ge", "Ge", "Ge", "Ge", "Ge", "Ge", "Ge", "Ge", "Ge", "Ge", "Ge", "Ge"], "positions_A": [[0.0, 0.0, 1.049], [0.0, 1.393, 3.149], [2.028, 2.895, 3.161], [2.066, 4.275, 1.047], [0.0, 11.298, 5.252], [0.0, 1.415, 7.337], [2.026, 2.898, 7.313], [2.01, 4.334, 5.24], [0.0, 5.723, 1.018], [0.0, 6.99, 3.202], [2.018, 8.491, 3.161], [1.996, 9.764, 0.984], [7.99, 5.679, 5.241], [7.99, 7.076, 7.245], [2.001, 8.447, 7.304], [2.056, 9.834, 5.299], [3.995, 0.006, 1.029], [3.995, 1.307, 3.198], [5.962, 2.895, 3.161], [5.924, 4.275, 1.047], [3.995, 11.275, 5.238], [3.995, 1.333, 7.254], [5.965, 2.898, 7.313], [5.98, 4.334, 5.24], [3.995, 5.732, 1.017], [3.995, 6.927, 3.139], [5.972, 8.491, 3.161], [5.994, 9.764, 0.984], [3.995, 5.728, 5.256], [3.995, 7.042, 7.322], [5.989, 8.447, 7.304], [5.935, 9.834, 5.299], [0.0, 0.0, 9.422], [0.0, 1.393, 11.522], [2.028, 2.895, 11.534], [2.066, 4.275, 9.42], [0.0, 11.298, 13.625], [0.0, 1.415, 15.71], [2.026, 2.898, 15.686], [2.01, 4.334, 13.612], [0.0, 5.723, 9.391], [0.0, 6.99, 11.575], [2.018, 8.491, 11.534], [1.996, 9.764, 9.356], [7.99, 5.679, 13.613], [7.99, 7.076, 15.618], [2.001, 8.447, 15.677], [2.056, 9.834, 13.672], [3.995, 0.006, 9.402], [3.995, 1.307, 11.571], [5.962, 2.895, 11.534], [5.924, 4.275, 9.42], [3.995, 11.275, 13.61], [3.995, 1.333, 15.626], [5.965, 2.898, 15.686], [5.98, 4.334, 13.612], [3.995, 5.732, 9.39], [3.995, 6.927, 11.512], [5.972, 8.491, 11.534], [5.994, 9.764, 9.356], [3.995, 5.728, 13.629], [3.995, 7.042, 15.695], [5.989, 8.447, 15.677], [5.935, 9.834, 13.672], [7.99, 0.0, 17.744], [7.99, 1.412, 19.742], [1.998, 2.825, 19.742], [1.998, 4.238, 17.744], [7.99, 0.0, 21.74], [7.99, 1.412, 23.737], [1.998, 2.825, 23.737], [1.998, 4.238, 21.74], [7.99, 0.0, 25.735], [7.99, 1.412, 27.732], [1.998, 2.825, 27.732], [1.998, 4.238, 25.735], [7.99, 0.0, 29.73], [7.99, 1.412, 31.727], [1.998, 2.825, 31.727], [1.998, 4.238, 29.73], [7.99, 5.65, 17.744], [7.99, 7.062, 19.742], [1.998, 8.475, 19.742], [1.998, 9.888, 17.744], [7.99, 5.65, 21.74], [7.99, 7.062, 23.737], [1.998, 8.475, 23.737], [1.998, 9.888, 21.74], [7.99, 5.65, 25.735], [7.99, 7.062, 27.732], [1.998, 8.475, 27.732], [1.998, 9.888, 25.735], [7.99, 5.65, 29.73], [7.99, 7.062, 31.727], [1.998, 8.475, 31.727], [1.998, 9.888, 29.73], [3.995, 0.0, 17.744], [3.995, 1.412, 19.742], [5.993, 2.825, 19.742], [5.993, 4.238, 17.744], [3.995, 0.0, 21.74], [3.995, 1.412, 23.737], [5.993, 2.825, 23.737], [5.993, 4.238, 21.74], [3.995, 0.0, 25.735], [3.995, 1.412, 27.732], [5.993, 2.825, 27.732], [5.993, 4.238, 25.735], [3.995, 0.0, 29.73], [3.995, 1.412, 31.727], [5.993, 2.825, 31.727], [5.993, 4.238, 29.73], [3.995, 5.65, 17.744], [3.995, 7.062, 19.742], [5.993, 8.475, 19.742], [5.993, 9.888, 17.744], [3.995, 5.65, 21.74], [3.995, 7.062, 23.737], [5.993, 8.475, 23.737], [5.993, 9.888, 21.74], [3.995, 5.65, 25.735], [3.995, 7.062, 27.732], [5.993, 8.475, 27.732], [5.993, 9.888, 25.735], [3.995, 5.65, 29.73], [3.995, 7.062, 31.727], [5.993, 8.475, 31.727], [5.993, 9.888, 29.73]]}, "superlattice_after_relaxing": {"cell_A": [[7.99, 0.0, 0.0], [0.0, 11.3, 0.0], [0.0, 0.0, 32.726]], "symbols": ["Cd", "S", "Cd", "S", "Cd", "S", "Cd", "S", "Cd", "S", "Cd", "S", "Mg", "S", "Mg", "S", "Cd", "S", "Cd", "S", "Mg", "S", "Cd", "S", "Mg", "S", "Cd", "S", "Mg", "S", "Mg", "S", "Cd", "S", "Cd", "S", "Cd", "S", "Cd", "S", "Cd", "S", "Cd", "S", "Mg", "S", "Mg", "S", "Cd", "S", "Cd", "S", "Mg", "S", "Cd", "S", "Mg", "S", "Cd", "S", "Mg", "S", "Mg", "S", "Ge", "Ge", "Ge", "Ge", "Ge", "Ge", "Ge", "Ge", "Ge", "Ge", "Ge", "Ge", "Ge", "Ge", "Ge", "Ge", "Ge", "Ge", "Ge", "Ge", "Ge", "Ge", "Ge", "Ge", "Ge", "Ge", "Ge", "Ge", "Ge", "Ge", "Ge", "Ge", "Ge", "Ge", "Ge", "Ge", "Ge", "Ge", "Ge", "Ge", "Ge", "Ge", "Ge", "Ge", "Ge", "Ge", "Ge", "Ge", "Ge", "Ge", "Ge", "Ge", "Ge", "Ge", "Ge", "Ge", "Ge", "Ge", "Ge", "Ge", "Ge", "Ge", "Ge", "Ge"], "positions_A": [[-0.0, -0.023, 0.954], [-0.0, 1.113, 3.231], [2.009, 2.611, 3.152], [2.024, 4.039, 1.005], [-0.0, 10.994, 5.308], [-0.0, 1.146, 7.366], [2.022, 2.633, 7.285], [2.002, 4.081, 5.222], [-0.0, 5.654, 0.965], [-0.0, 6.729, 3.267], [2.013, 8.221, 3.127], [2.0, 9.664, 1.016], [7.99, 5.43, 5.3], [7.99, 6.83, 7.287], [2.017, 8.179, 7.301], [2.069, 9.551, 5.291], [3.995, -0.005, 0.989], [3.995, 1.073, 3.301], [5.981, 2.611, 3.152], [5.967, 4.039, 1.005], [3.995, 11.008, 5.294], [3.995, 1.072, 7.294], [5.969, 2.633, 7.285], [5.989, 4.081, 5.222], [3.995, 5.481, 1.102], [3.995, 6.661, 3.206], [5.977, 8.221, 3.127], [5.99, 9.664, 1.016], [3.995, 5.445, 5.305], [3.995, 6.764, 7.355], [5.974, 8.179, 7.301], [5.921, 9.551, 5.291], [-0.0, -0.266, 9.452], [0.0, 1.116, 11.557], [2.02, 2.627, 11.501], [2.062, 4.011, 9.398], [0.0, 11.031, 13.677], [0.0, 1.212, 15.75], [2.026, 2.789, 15.782], [2.001, 4.06, 13.573], [0.0, 5.466, 9.428], [0.0, 6.724, 11.625], [2.023, 8.212, 11.491], [2.0, 9.505, 9.338], [7.99, 5.394, 13.654], [7.99, 6.861, 15.686], [2.003, 8.296, 15.652], [2.065, 9.585, 13.608], [3.995, -0.251, 9.445], [3.995, 1.052, 11.611], [5.97, 2.627, 11.501], [5.929, 4.011, 9.398], [3.995, 11.035, 13.657], [3.995, 1.144, 15.683], [5.964, 2.789, 15.782], [5.989, 4.06, 13.573], [3.995, 5.452, 9.417], [3.995, 6.646, 11.535], [5.968, 8.212, 11.491], [5.99, 9.505, 9.338], [3.995, 5.409, 13.63], [3.995, 6.85, 15.689], [5.987, 8.296, 15.652], [5.925, 9.585, 13.608], [7.99, 0.083, 17.81], [7.99, 1.677, 19.69], [1.998, 3.088, 19.77], [2.002, 4.417, 17.738], [7.99, 0.268, 21.705], [7.99, 1.681, 23.708], [1.999, 3.089, 23.759], [1.999, 4.492, 21.762], [7.99, 0.264, 25.701], [7.99, 1.672, 27.697], [1.997, 3.086, 27.752], [1.997, 4.506, 25.753], [7.99, 0.274, 29.694], [7.99, 1.604, 31.726], [2.005, 2.977, 31.634], [2.006, 4.538, 29.736], [7.99, 5.8, 17.823], [7.99, 7.363, 19.723], [1.995, 8.773, 19.744], [1.993, 9.984, 17.633], [7.99, 5.903, 21.701], [7.99, 7.327, 23.7], [1.998, 8.74, 23.744], [1.997, 10.156, 21.751], [7.99, 5.918, 25.701], [7.99, 7.33, 27.693], [1.997, 8.742, 27.753], [1.997, 10.151, 25.746], [7.99, 5.931, 29.685], [7.99, 7.256, 31.717], [2.03, 8.593, 31.652], [2.002, 10.169, 29.757], [3.995, 0.074, 17.793], [3.995, 1.676, 19.675], [5.992, 3.088, 19.77], [5.988, 4.417, 17.738], [3.995, 0.266, 21.693], [3.995, 1.677, 23.7], [5.991, 3.089, 23.759], [5.992, 4.492, 21.762], [3.995, 0.262, 25.697], [3.995, 1.678, 27.689], [5.994, 3.086, 27.752], [5.993, 4.506, 25.753], [3.995, 0.277, 29.681], [3.995, 1.586, 31.725], [5.985, 2.977, 31.634], [5.985, 4.538, 29.736], [3.995, 5.806, 17.835], [3.995, 7.371, 19.73], [5.995, 8.773, 19.744], [5.997, 9.984, 17.633], [3.995, 5.906, 21.706], [3.995, 7.326, 23.708], [5.992, 8.74, 23.744], [5.994, 10.156, 21.751], [3.995, 5.918, 25.713], [3.995, 7.334, 27.706], [5.994, 8.742, 27.753], [5.993, 10.151, 25.746], [3.995, 5.955, 29.716], [3.995, 7.16, 31.835], [5.96, 8.593, 31.652], [5.988, 10.169, 29.757]]}, "run_times": ["r²SCAN+rVV10 relaxation of a strained layer in VASP, 2 runs (4 to 32 atoms): 65 to 2,975 s each on 16 vCPUs (Intel Xeon).", "r²SCAN and HSE06 levels of a strained layer in VASP, 2 runs (4 to 32 atoms): 246 to 1,397 s each on 16 vCPUs (Intel Xeon).", "r²SCAN levels of a strained layer, without and with spin–orbit coupling, in VASP, 2 runs (4 to 32 atoms): 62 to 551 s each on 16 vCPUs (Intel Xeon).", "r²SCAN relaxation of the superlattice in VASP (128 atoms): 5,512 s on 60 vCPUs (AMD EPYC)."]}